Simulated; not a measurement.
{"formula": "CsNiRuCl6", "space_group": "P312", "property": "magnetic ordering temperature, exchange couplings and magnons", "method": {"name": "r²SCAN+U+rVV10 (U = 2.4 eV on Ni) fit to collinear orders' energies, with a classical Monte Carlo", "program": "The DFT code and UppASD 6.0.2", "known_error": "On oxides and fluorides with a U it was mostly too low, and came within a quarter of the measured ordering temperature for 7 of 9 in our first test but only 1 of 11 in a second, where it gave 0.1 to 2 times the measured one, and it was far too high for a ferromagnetic iodide."}, "notes": ["These values belong to the calculated collinear order, which may well not be the real one, and another order would have others.", "The couplings are from the energies of collinear orders, with the relaxed crystal held. 12 runs were made, in cells of up to 18 atoms. The k-meshes have 36 to 81 points. The order's distortion, which is averaged out of the structure, is left out of these runs too. It lowers the calculated order, so the model can understate that order's stability and its ordering temperature.", "The Curie–Weiss temperature is much rougher than an ordering temperature, and can have the wrong sign where couplings compete.", "With a U the couplings and magnons may still be too strong. Classical spins order too low, which can hide that in the temperature.", "The remaining notes are on the crystal's structure and ground state.", "r²SCAN+U+rVV10 can choose the wrong magnetic order, or give one to a crystal that really has none."], "caution": "Some of these results are doubtful; see the notes after them.", "values": {"neel_temperature_K": null}, "structure": {"cell": {"a": 6.153, "c": 7.85}, "sites": [["Cs", "1a", 0, 0, 0], ["Ni", "1d", "1/3", "2/3", 0.5], ["Ru", "1f", "2/3", "1/3", 0.5], ["Cl", "6l", 0.3657, 0.005, 0.3279]], "relaxed_in": "r²SCAN+U+rVV10 (U = 2.4 eV on Ni)", "starting_structure": "a calculated one from the Alexandria database"}, "ground_state": {"method": "r²SCAN+U+rVV10", "program": "dft", "energy_above_hull_meV_per_atom": 58, "magnetic_order": "antiferromagnetic"}, "notes_on_the_results": {"notes": ["Those differ slightly, which adds to the error of any difference between the runs, and can by itself fail a check.", "The fit is too poor for any of the figures below to be given as a value. Such a misfit comes from couplings of more than two spins, from orbitals that are filled differently in different orders, or from longer couplings than could be fitted.", "They are fitted to E = −Σ J e·e over pairs of unit vectors, so a positive J favours parallel spins. There are 5 couplings, out to 7.8 Å, which take in those of longer bonds. Of the couplings, 4 are too small to tell from none, and taken as none. The fit misses the energies by 3.1 meV per spin, where those energies span 19 meV per spin. The spins are Ni 2.0 and Ru 1.0 μB, by the orders' net moments.", "The chief couplings in meV, each with the first atom's number of such neighbours and how their spins lie: Ni–Ru −3.54 (3 at 3.55 Å, 33% opposed).", "All of one atom's couplings add up to: Ni −3.54, Ru −3.54 meV. In such a sum each counts as positive where it favours this order. In the model, parallel spins lie 3.5 meV per spin above this order, with the structure held.", "Cooled in UppASD, the model ends in a spiral or canted state, 7.1 meV per spin below this order. In that state the Ni–Ru pairs at 3.55 Å that are parallel in this order have a mean cosine of −1.00.", "In a classical Monte Carlo (UppASD) the cooled state orders at 14 K, against 41 K in mean field. That state isn't the collinear order that was calculated. In one direction its order has next to no stiffness, since its layers or chains are hardly coupled or since couplings cancel, and a lone layer or chain of such spins never quite orders. So the Monte Carlo's figure is only an estimate: the temperature at which the order spreads across the finite sample that was simulated, or across one of its layers. Whether and where the real crystal orders would depend on its anisotropy and on quantum fluctuations, which are left out. The Curie–Weiss temperature is −33 K for these classical spins.", "With the same couplings, quantum spins that all had one S would have mean-field and Curie–Weiss temperatures (S + 1)/S times as large as these classical ones. But the model's moments differ in size, and if the real spins do too, no such factor holds.", "The remaining notes are on the crystal's structure and ground state.", "In its magnetic order, a distortion strains the crystal by up to 0.6% and shifts atoms by up to 0.02 Å, which is averaged out in the structure that is given.", "The crystal has moments on Ru, which has no U, and in our tests on such compounds the gap in r²SCAN+U+rVV10 was typically a third of HSE06's.", "The ground state leaves out spin–orbit coupling, which is strong on Ru, and can change or remove the moments, and with them the order and any gap."]}, "run_times": {"this_property": ["r²SCAN+U+rVV10 single point, 8 runs (18 atoms, spin-polarised): from 13 s to 37 s (both of those: 45 k-points) on 16 vCPUs, summing to 2.9 min.", "r²SCAN+U+rVV10 single point, 2 runs (18 atoms, 48 k-points, spin-polarised): 32 s to 2.2 min each on 16 vCPUs (Intel Xeon).", "r²SCAN+U+rVV10 single point, 2 runs (9 atoms, 81 k-points, spin-polarised): 33 to 34 s each on 4 vCPUs (AMD EPYC).", "UppASD, classical Heisenberg Monte Carlo temperature scan with the model's ground state (4 spins and 6 couplings per cell, supercells of some thousands of spins): 1.8 min on 16 vCPUs (AMD EPYC).", "Together these used 2.1 vCPU-hours."]}}